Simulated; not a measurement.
{"formula": "Nd3IrO7", "space_group": "Pm", "property": "orbital make-up of the electronic states", "method": {"name": "r²SCAN, with Löwdin's projections of the states", "program": "our DFT code", "known_error": "In our tests on 61 crystals, our DFT code and VASP agreed within 0.05 eV on a centre and 1 point on a share nine times in ten, but another choice of orbitals often changes a share by 10 to 60% of itself, and typically moves a centre by 0.1 eV, or by 0.3 for an early metal's d and 0.7 for a metal's p."}, "notes": ["Our DFT code projects the states on free atoms' orbitals, made orthogonal by Löwdin's method, and our own script averages over energy, so counts and shares are approximate.", "A shell's centre is the mean energy of the middle 80% of its filled states, over all its element's atoms, and its marks are the means around their 10% and 90% points. Its count includes its share of the bonds, so a formally empty shell has one too.", "What a shell has below the lowest energy that is counted, as in the 2s bands of N, O and F, is left out, so its count can be short.", "Energies are from the valence-band top, and states are counted down to −12 eV. A shell may have gaps between its marks, so its centre is a mean and needn't be a level. Weight in a distant band can pull a mark far out, and the centre too.", "The shares of the highest filled and the lowest empty state are means over any states that are degenerate with them. Those within 0.3 eV can differ, since a flatter band nearby can outweigh that state.", "The rest of the states lies in shells that aren't named, such as most elements' outer s, or in no orbital, as between the atoms. Most metals' empty p shells aren't projected on, so their neighbours' counts and shares take in part of that weight.", "The d shell of Nd is wide enough to take in part of the neighbours' states, so its weight in the filled states can be too high.", "These states are calculated without spin–orbit coupling, which would split Ir 5d.", "The remaining notes are on the crystal's structure and ground state.", "The crystal's structure is within 0.1 Å of space group Amm2.", "Nd is calculated as trivalent, with its 4f electrons held in the core, so their moment and levels are left out. Its PAW file is pslibrary's, regenerated with an added f projector that was set by agreement with VASP.", "The ground state's values with spin–orbit coupling are our DFT code's without it, plus the changes that VASP finds in r²SCAN, since our DFT code can't add it with our PAW files that hold 4f electrons in the core.", "The magnetic orders were compared without spin–orbit coupling, which is strong on Ir, and can change which is lowest.", "r²SCAN can choose the wrong magnetic order, or give one to a crystal that really has none."], "caution": "The crystal's structure or ground state is in some doubt; see the notes after the results.", "values": {"filled_shells": {"Nd 5d": {"electrons_per_atom": 1.2, "centre_eV": -3.36, "lower_mark_eV": -5.6, "upper_mark_eV": -1.7}, "Ir 5d": {"electrons_per_atom": 6.3, "centre_eV": -4.37, "lower_mark_eV": -6.8, "upper_mark_eV": -0.4}, "O 2p": {"electrons_per_atom": 4.9, "centre_eV": -3.11, "lower_mark_eV": -5.9, "upper_mark_eV": -1.4}}, "shares_within_0.3_eV_of_the_valence_band_top_percent": {"Ir 5d": 50, "O 2p": 42, "Nd 5d": 5, "the rest": 3}, "shares_within_0.3_eV_of_the_conduction_band_bottom_percent": {"Ir 5d": 53, "O 2p": 41, "Nd 5d": 4, "the rest": 2}, "shares_of_the_highest_filled_state_percent": {"O 2p": 50, "Ir 5d": 44, "Nd 5d": 3, "the rest": 2}, "shares_of_the_lowest_empty_state_percent": {"Ir 5d": 55, "O 2p": 39, "Nd 5d": 5, "the rest": 2}}, "structure": {"cell": {"a": 6.606, "b": 7.492, "c": 6.698, "beta": 110.81}, "sites": [["Nd", "1a", 0, 0, 0], ["Nd", "1a", 0.4352, 0, 0.5621], ["Nd", "1b", 0.0528, 0.5, 0.1584], ["Nd", "1b", 0.6064, 0.5, 0.6171], ["Nd", "2c", 0.5565, 0.2473, 0.1203], ["Ir", "2c", 0.0186, 0.2515, 0.5791], ["O", "1a", 0.1075, 0, 0.6736], ["O", "1a", 0.3678, 0, 0.1992], ["O", "1a", 0.6266, 0, 0.9233], ["O", "1b", 0.4219, 0.5, 0.2477], ["O", "1b", 0.6735, 0.5, 0.9757], ["O", "1b", 0.922, 0.5, 0.4829], ["O", "2c", 0.0653, 0.2918, 0.8829], ["O", "2c", 0.3128, 0.2959, 0.6135], ["O", "2c", 0.7093, 0.2095, 0.5226], ["O", "2c", 0.9519, 0.2114, 0.2642]], "relaxed_in": "r²SCAN", "starting_structure": "a calculated one from the Materials Project"}, "ground_state": {"method": "r²SCAN", "program": "our DFT code", "energy_above_hull_meV_per_atom": 10, "magnetic_order_without_4f_moments": "antiferromagnetic"}, "notes_on_the_results": {"notes": ["The remaining notes are on the crystal's structure and ground state.", "The crystal's relaxation began in space group Cmcm with 22 atoms in the primitive cell, and didn't keep that symmetry.", "The crystal lies 10 meV per atom above another structure of this formula, one from the Materials Project in space group P2_1/c.", "The pattern of the opposed spins is in doubt, since the order that was lowest in rougher runs seems to lack a change of structure by which the ground state gained.", "The ground state's band edges weren't searched for again with spin–orbit coupling, so its gap with that may be too wide.", "Without a U, the gap in r²SCAN of a compound with moments on an open d shell can be several times too narrow.", "By the formula's charges, its Ir has four 5d electrons, and in an octahedron spin–orbit coupling usually leaves such an ion with no moment (J = 0). So the real crystal may well have no moments on Ir, and no order of them. In our tests K₂OsBr₆ and Ba₂YIrO₆ kept their moments even with the coupling, though both are really non-magnetic (Warzanowski et al., doi:10.1103/PhysRevB.108.125120, 2023; and Hammerath et al., arXiv:1707.06027, 2017)."]}, "run_times": {"this_property": ["Our DFT code, r²SCAN single point with density of states (44 atoms, 45 k-points, 324-point k-mesh for the density of states, spin-polarised): 20 min on 16 vCPUs (AMD EPYC)."]}}